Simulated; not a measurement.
{"material": "amorphous SiO₂/largely crystalline HfO₂ with an oxide layer of 50% Dy and 50% Gd", "family": "dipole layers between amorphous silica and largely crystalline hafnia", "design": {"dopant": "Dy", "codopant": "Gd", "share": 50}, "added_cations_1e14_per_cm2": {"Dy": 3.63, "Gd": 3.63}, "method": "Learned potentials made this structure. NEP89 quenched the two films, and PET-MAD relaxed them, and then, with every mass set to 25 u, melted the middle of the stack at 5000 K, held it at 3200 K for 4.5 ps, cooled it to 1400 K in 9 ps and then to 100 K, and relaxed it. r²SCAN in VASP at 420 eV (PAW, Γ point, dipole correction) then relaxed it for up to 12 steps, towards 0.12 eV/Å. Atoms tagged 0 stayed where the potentials put them, and those tagged 2 moved as one body. A threshold shift is the vacuum step of a blank, which is the same stack with a layer of HfO₂, less this stack's. The learned potential is poor for open 4f shells, so it melted Y in place of Dy, and only the DFT relaxation tells the two apart. There Dy is trivalent, with its 4f electrons held in the core, so their levels are left out of the gap. The learned potential is poor for open 4f shells, so it melted Y in place of Gd, and only the DFT relaxation tells the two apart. There Gd is trivalent, with its 4f electrons held in the core, so their levels are left out of the gap. Our DFT code has no PAW file of Eu, Gd or Yb with 4f in the core, so VASP calculated these cells. The undoped ones are our DFT code's.", "check_against_measurements": "This method missed its check: for six elements, differences between mean shifts were 0.32 V off, where 0.25 was allowed and predicting no change gives 0.44. That supports a large change's direction, and not its size. The other quantities are unchecked. Measured with Dy alone, in other stacks: about −0.25 V from a 1 nm cap, of which an unknown share reached the interface (Van Elshocht et al., Journal of Vacuum Science and Technology B 27, 209, 2009). Measured with Gd alone, in other stacks: about −0.35 V from a cap of unknown dose, though +0.11 V without the gate's silicon overlayer (Caraveo-Frescas et al., Applied Physics Letters, 2012).", "limits": "There is no silicon channel, gate metal or fixed charge, and the layer was put at the interface by hand. The potentials have no explicit long-range electrostatics. PET-MAD's energies favour large dipoles more than r²SCAN's do, so it probably exaggerates differences between layers. The slab's free faces can set its gap. The melt's height is fixed by an assumed volume for each oxide, which the added thickness mostly repeats.", "note": "This is one small glass. Its step scatters from glass to glass by 0.6 to 1.2 V, depending on the layer, so only the mean of many is a prediction. A state's shares are of its weight inside VASP's PAW spheres, and another division would give other shares.", "caution": "Some of these results are doubtful; see the notes after them.", "zero_of_the_shifts": "The blank only adds HfO₂ to HfO₂, which should shift nothing, yet its vacuum step lies 0.26 ± 0.05 V from that of the stack with no layer, for an unknown cause. So the zero of these shifts is unsure by about that much, and those from the blank were mostly more negative than the measured ones.", "threshold_shift_of_all_cells_V": {"mean": -0.397, "standard_error": 0.07, "cells": 128, "mean_from_the_stack_with_no_layer": -0.133}, "r2SCAN": {"vacuum_step_hafnia_less_silica_eV": -1.793, "slab_gap_eV": 3.873, "highest_filled_state_shares": {"Si": 0.0, "O": 0.91, "Hf": 0.04, "Gd": 0.02, "Dy": 0.03}, "lowest_empty_state_shares": {"Si": 0.0, "O": 0.15, "Hf": 0.84, "Gd": 0.01, "Dy": 0.0}, "threshold_shift_V": 0.397, "largest_force_left_eV_per_angstrom": 1.076, "dopants": {"Dy": {"effective_coordination_number": 5.3, "oxygen_bond_angstrom": 2.253, "share_of_its_oxygens_on_Si": 0.33, "share_of_its_oxygens_on_Hf": 0.61}, "Gd": {"effective_coordination_number": 5.63, "oxygen_bond_angstrom": 2.309, "share_of_its_oxygens_on_Si": 0.36, "share_of_its_oxygens_on_Hf": 0.64}}, "Si_O_Si_bridges": 45, "oxygens_on_one_Si": 7, "O_O_bonds": 0}, "structure_from_the_learned_potentials": {"cell_angstrom": [10.5, 10.5, 29.0], "elements": "Si O O Si O O O O O O O O O O Si O O O O Si O Si O Si O O O Si O O Si O Si Si O O O O O Si O O Si Si Si Si Si O O O O O O Si Si O O O Si Si Si Si O O O O O O Si Si O O O O Hf O O Hf Hf O O Hf O O O O O Hf Hf O O Hf Hf O O Hf O O O O O Hf O O O Hf Hf Hf O O Hf O O O Hf O O O O O O O O Hf O Hf Hf Hf Hf O O O O O O O O Hf Hf Hf Hf O O O Gd O O Dy O Gd Gd O O Dy O O O O O O Gd Dy Dy O", "tags": "10011111001101001000000010101101100110010001010000011001001111001111100122122122222111111222112121112121222112121222112211221121211122121222111111111111111111111111", "positions_angstrom": [[5.646, 6.1, 9.826], [6.033, 1.217, 6.29], [3.886, 8.082, 8.606], [2.202, 4.628, 12.93], [2.521, 1.215, 12.419], [0.264, 7.392, 11.746], [9.909, 0.756, 9.684], [6.454, 5.338, 11.09], [4.447, 2.524, 8.016], [1.002, 2.716, 5.253], [3.338, 2.857, 19.684], [7.174, 7.818, 11.938], [8.086, 0.843, 7.975], [1.484, 8.154, 9.733], [3.244, 1.565, 8.546], [6.092, 9.52, 7.822], [0.713, 4.998, 12.32], [9.304, 9.105, 8.024], [6.905, 5.936, 6.018], [1.547, 9.244, 5.857], [5.449, 5.414, 8.269], [9.769, 4.477, 8.485], [0.288, 3.91, 7.385], [2.596, 6.413, 5.98], [8.2, 1.986, 11.466], [10.462, 9.365, 5.578], [7.991, 9.601, 10.174], [6.982, 0.121, 6.992], [2.96, 3.787, 11.774], [6.615, 7.371, 9.483], [2.14, 1.703, 5.868], [8.883, 5.756, 11.609], [3.861, 7.185, 12.266], [4.805, 9.402, 8.793], [7.857, 9.764, 5.924], [9.239, 3.287, 9.424], [2.786, 8.458, 11.962], [8.753, 5.523, 7.795], [1.642, 5.239, 5.382], [3.361, 2.288, 11.424], [5.622, 3.816, 6.117], [9.032, 7.354, 5.961], [8.516, 5.862, 6.231], [9.472, 2.1, 10.533], [4.952, 2.414, 6.466], [0.87, 1.002, 12.439], [9.152, 8.893, 6.389], [4.192, 6.049, 5.96], [2.104, 0.169, 5.316], [2.278, 7.878, 5.275], [9.487, 4.816, 5.37], [2.714, 1.946, 9.98], [0.711, 9.975, 11.795], [5.515, 5.344, 6.633], [2.284, 7.912, 8.357], [5.372, 9.417, 10.328], [2.138, 6.531, 7.535], [2.01, 1.713, 7.504], [8.84, 10.309, 8.992], [1.307, 8.565, 11.282], [10.419, 5.834, 11.19], [7.424, 6.165, 12.163], [3.814, 0.082, 8.384], [1.738, 9.137, 7.46], [0.093, 5.432, 9.64], [0.297, 2.185, 11.495], [4.373, 6.628, 10.776], [4.89, 1.973, 11.508], [6.792, 8.612, 10.546], [0.465, 4.179, 5.795], [3.65, 2.209, 5.518], [6.056, 10.3, 12.867], [7.289, 9.925, 23.681], [2.041, 2.914, 23.698], [7.313, 8.198, 19.594], [2.042, 9.919, 23.686], [4.485, 6.411, 23.747], [1.925, 8.867, 16.204], [5.914, 2.914, 22.207], [9.729, 2.918, 23.744], [7.289, 2.921, 23.674], [0.669, 9.919, 22.214], [9.73, 6.421, 23.738], [8.92, 8.994, 14.528], [6.049, 3.026, 20.018], [9.113, 0.884, 18.029], [6.05, 9.863, 20.0], [4.747, 3.65, 18.456], [7.454, 4.548, 19.612], [2.041, 6.421, 23.697], [4.485, 2.909, 23.742], [0.671, 2.92, 22.223], [2.029, 4.579, 19.639], [9.088, 7.728, 18.67], [10.054, 4.669, 21.929], [5.079, 9.727, 17.828], [2.077, 8.167, 21.734], [0.779, 2.906, 20.089], [8.56, 9.874, 19.912], [0.188, 9.843, 16.64], [7.326, 8.168, 21.729], [10.361, 6.286, 17.831], [10.052, 8.17, 21.923], [1.079, 6.349, 20.033], [2.08, 4.671, 21.741], [8.584, 8.169, 23.311], [3.333, 1.162, 23.32], [7.488, 1.056, 19.493], [9.519, 6.17, 16.055], [7.327, 4.677, 21.725], [2.186, 1.238, 19.538], [4.484, 9.911, 23.745], [1.042, 7.979, 17.99], [9.73, 9.919, 23.737], [8.58, 1.169, 23.308], [7.324, 1.17, 21.723], [2.583, 10.394, 15.162], [3.535, 8.433, 17.437], [10.053, 1.172, 21.924], [4.798, 1.162, 21.923], [3.495, 10.315, 19.148], [8.569, 2.77, 19.647], [4.803, 4.665, 21.932], [3.333, 8.161, 23.32], [6.652, 3.226, 14.861], [5.803, 1.654, 15.825], [8.581, 4.669, 23.312], [10.061, 9.566, 18.549], [5.915, 9.915, 22.212], [3.702, 5.304, 18.847], [6.196, 1.102, 17.887], [1.354, 7.6, 14.913], [2.077, 1.174, 21.735], [4.801, 8.163, 21.929], [6.512, 6.367, 20.072], [7.291, 6.42, 23.691], [7.382, 0.747, 14.891], [0.672, 6.42, 22.22], [5.92, 6.415, 22.217], [3.336, 4.662, 23.325], [10.068, 2.868, 18.18], [0.947, 9.962, 19.964], [6.451, 8.349, 17.836], [9.05, 4.922, 18.498], [2.578, 8.162, 19.48], [2.076, 3.858, 14.307], [4.803, 7.939, 13.325], [9.413, 0.675, 15.474], [0.981, 4.549, 17.905], [6.577, 1.887, 12.826], [7.866, 4.602, 15.921], [1.31, 1.722, 17.772], [7.569, 6.046, 13.775], [6.778, 8.999, 14.329], [4.169, 2.665, 16.852], [9.314, 2.988, 16.338], [4.443, 1.666, 14.37], [5.28, 10.049, 15.844], [3.024, 6.023, 12.983], [6.517, 4.434, 17.781], [3.976, 10.171, 13.427], [2.49, 2.113, 15.462], [9.924, 7.212, 14.157], [0.376, 1.162, 13.945]]}, "structure_after_r2SCAN": {"cell_angstrom": [10.5, 10.5, 29.0], "elements": "Si O O Si O O O O O O O O O O Si O O O O Si O Si O Si O O O Si O O Si O Si Si O O O O O Si O O Si Si Si Si Si O O O O O O Si Si O O O Si Si Si Si O O O O O O Si Si O O O O Hf O O Hf Hf O O Hf O O O O O Hf Hf O O Hf Hf O O Hf O O O O O Hf O O O Hf Hf Hf O O Hf O O O Hf O O O O O O O O Hf O Hf Hf Hf Hf O O O O O O O O Hf Hf Hf Hf O O O Gd O O Dy O Gd Gd O O Dy O O O O O O Gd Dy Dy O", "tags": "10011111001101001000000010101101100110010001010000011001001111001111100122122122222111111222112121112121222112121222112211221121211122121222111111111111111111111111", "positions_angstrom": [[5.649, 6.08, 9.8], [6.033, 1.217, 6.29], [3.886, 8.082, 8.606], [2.389, 4.368, 12.93], [2.569, 1.044, 12.33], [0.143, 7.217, 11.668], [9.941, 0.674, 9.647], [6.546, 5.254, 10.959], [4.447, 2.524, 8.016], [1.002, 2.716, 5.253], [3.339, 2.257, 19.22], [7.5, 7.598, 11.91], [8.086, 0.843, 7.975], [1.424, 8.024, 9.695], [3.244, 1.565, 8.546], [6.092, 9.52, 7.822], [1.007, 4.842, 12.165], [9.304, 9.105, 8.024], [6.905, 5.936, 6.018], [1.547, 9.244, 5.857], [5.449, 5.414, 8.269], [9.769, 4.477, 8.485], [0.288, 3.91, 7.385], [2.596, 6.413, 5.98], [8.3, 1.973, 11.378], [10.462, 9.365, 5.578], [7.913, 9.617, 10.17], [6.982, 0.121, 6.992], [3.306, 3.579, 11.849], [6.458, 7.461, 9.675], [2.14, 1.703, 5.868], [9.014, 5.32, 11.866], [3.858, 6.85, 12.155], [4.805, 9.402, 8.793], [7.857, 9.764, 5.924], [9.301, 3.245, 9.393], [2.699, 8.063, 11.929], [8.753, 5.523, 7.795], [1.642, 5.239, 5.382], [3.471, 2.083, 11.373], [5.622, 3.816, 6.117], [9.032, 7.354, 5.961], [8.516, 5.862, 6.231], [9.573, 2.044, 10.456], [4.952, 2.414, 6.466], [0.93, 0.82, 12.329], [9.152, 8.893, 6.389], [4.192, 6.049, 5.96], [2.104, 0.169, 5.316], [2.278, 7.878, 5.275], [9.487, 4.816, 5.37], [2.694, 1.984, 9.96], [0.762, 9.809, 11.684], [5.515, 5.344, 6.633], [2.284, 7.912, 8.357], [5.229, 9.418, 10.36], [2.138, 6.531, 7.535], [2.01, 1.713, 7.504], [8.795, 10.273, 9.002], [1.246, 8.338, 11.24], [10.472, 5.615, 11.197], [7.49, 5.948, 12.106], [3.814, 0.082, 8.384], [1.738, 9.137, 7.46], [0.071, 5.404, 9.623], [0.374, 2.063, 11.455], [4.259, 6.302, 10.667], [4.922, 1.484, 11.337], [6.728, 8.72, 10.834], [0.465, 4.179, 5.795], [3.65, 2.209, 5.518], [6.5, 9.743, 12.288], [7.307, 9.255, 23.166], [2.059, 2.244, 23.183], [7.365, 7.542, 19.082], [2.059, 9.248, 23.171], [4.502, 5.741, 23.232], [2.045, 8.34, 15.731], [5.931, 2.244, 21.692], [9.746, 2.248, 23.229], [7.306, 2.251, 23.16], [0.686, 9.249, 21.7], [9.748, 5.751, 23.223], [8.949, 8.527, 14.589], [6.043, 2.421, 19.542], [9.208, 0.25, 17.628], [6.078, 9.173, 19.504], [4.732, 3.137, 18.074], [7.49, 3.893, 19.144], [2.058, 5.751, 23.182], [4.502, 2.238, 23.227], [0.688, 2.25, 21.708], [2.018, 3.912, 19.177], [9.142, 7.084, 18.205], [10.071, 3.998, 21.414], [5.141, 9.131, 17.396], [2.095, 7.496, 21.22], [0.792, 2.244, 19.616], [8.599, 9.196, 19.426], [0.441, 9.384, 16.292], [7.343, 7.498, 21.215], [10.444, 5.657, 17.485], [10.07, 7.5, 21.408], [1.031, 5.669, 19.531], [2.098, 4.001, 21.227], [8.601, 7.499, 22.797], [3.351, 0.491, 22.805], [7.585, 0.391, 19.043], [9.68, 5.562, 15.7], [7.345, 4.006, 21.211], [2.216, 0.597, 19.032], [4.502, 9.241, 23.23], [1.126, 7.346, 17.507], [9.748, 9.249, 23.223], [8.598, 0.499, 22.794], [7.342, 0.499, 21.208], [2.722, 9.777, 14.588], [3.659, 7.806, 16.928], [10.07, 0.502, 21.41], [4.815, 0.492, 21.408], [3.524, 9.705, 18.62], [8.583, 2.134, 19.189], [4.82, 3.995, 21.417], [3.35, 7.491, 22.805], [6.648, 2.744, 14.559], [5.863, 1.17, 15.53], [8.598, 3.998, 22.797], [10.143, 8.9, 18.094], [5.932, 9.244, 21.697], [3.657, 4.8, 18.47], [6.3, 0.467, 17.492], [1.323, 7.158, 14.453], [2.095, 0.503, 21.22], [4.818, 7.492, 21.414], [6.553, 5.719, 19.574], [7.308, 5.75, 23.176], [7.411, 0.262, 14.538], [0.689, 5.749, 21.705], [5.937, 5.745, 21.702], [3.354, 3.992, 22.81], [10.091, 2.276, 17.746], [0.983, 9.352, 19.487], [6.538, 7.755, 17.311], [9.075, 4.301, 18.05], [2.72, 7.354, 18.963], [2.151, 3.456, 14.201], [4.94, 7.69, 12.983], [9.451, 0.163, 15.224], [1.009, 3.892, 17.454], [6.697, 1.552, 12.642], [7.871, 4.18, 15.546], [1.372, 1.181, 17.296], [7.387, 5.812, 13.736], [6.869, 8.513, 14.117], [4.198, 2.073, 16.535], [9.223, 2.413, 15.997], [4.56, 1.187, 14.054], [5.319, 9.586, 15.451], [3.268, 5.715, 13.118], [6.5, 3.842, 17.365], [4.193, 9.877, 12.821], [2.501, 1.503, 15.077], [9.828, 6.759, 13.94], [0.465, 0.871, 13.852]]}, "notes_on_the_results": {"known_limit": "Where our DFT code holds a lanthanide's 4f shell in the core, it uses pslibrary's PAW files with an added f projector. That projector was set by agreement with VASP, so a repeat in VASP isn't wholly independent. "}, "run_times": ["melt and quench of 2 cells with the learned potential PET-MAD, 64 runs (164 atoms): 2,118 to 5,476 s each on 4 vCPUs (AMD EPYC, Intel Xeon).", "r²SCAN relaxation in VASP, 128 runs (164 atoms): 1,031 to 5,583 s each on 16 vCPUs (AMD EPYC, Intel Xeon).", "HSE06 single point in VASP, 4 runs (164 atoms): 1,487 to 2,239 s each on 16 vCPUs (AMD EPYC)."]}